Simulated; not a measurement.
{"formula": "IrPt2B2", "space_group": "C2/m", "property": "Mössbauer parameters", "of": {"nucleus": "193Ir"}, "method": {"name": "r²SCAN", "program": "dft", "known_error": "These runs use's own PAW data, which differ from the ground state's."}, "notes": ["Spin–orbit coupling is left out, which can move the gradients at and beside Ir and Pt. In our tests it moved some heavy elements' by next to nothing, and Bi's in Bi₂Se₃ by over half."], "structure": {"cell": {"a": 12.499, "b": 3.569, "c": 5.593, "beta": 102.45}, "sites": [["Ir", "4i", 0.2261, 0, 0.1945], ["Pt", "4i", 0.0972, 0, 0.7004], ["Pt", "4i", 0.4347, 0, 0.7526], ["B", "4i", 0.2551, 0, 0.5803], ["B", "4i", 0.3828, 0, 0.0819]], "relaxed_in": "r²SCAN", "starting_structure": "a calculated one from the Alexandria database"}, "values": {"sites": {"Ir": {"isomer_shift_mm_per_s": -0.32, "quadrupole_splitting_mm_per_s": -0.44, "Vzz_1e21_V_per_m2": -2.85, "asymmetry": 0.2, "Vzz_axis": "at 30° to its shortest bond (to B)"}}}, "ground_state": {"method": "r²SCAN", "program": "dft", "energy_above_hull_meV_per_atom": 75, "magnetic_order": "none"}, "notes_on_the_results": {"notes": ["The parameters are for atoms at rest. Velocities are for the γ ray of 73 keV. The splitting has the sign of eQVzz, for the ground level's tabulated quadrupole moment Q of +751 mb (Stone, IAEA, INDC(NDS)-0833, 2021).", "At Ir, a coarser mesh of k-points changes the quadrupole splitting by 0.02 mm/s.", "By Löwdin's projections in the DFT code, Ir's d orbitals hold 7.84 electrons, and dxy + dx²−y² − (dxz + dyz)/2 − dz² is +0.09, with z along the axis of Vzz. These counts move charge from anions to cations, so they compare only between sites with like neighbours, and to about 0.03 electron. A positive imbalance makes Vzz more positive, but uneven p orbitals, which aren't counted, often outweigh it.", "The isomer shift is against Ir metal, from the density at the nucleus by a straight line that is fitted to the measured shifts of 7 sites. So few sites make the known error itself unsure, and five of them are complex ions, which we calculated in salts of our own choice."]}, "run_times": {"this_property": ["r²SCAN single point with electric field gradients (10 atoms, 3,600 k-points): 30 s on 16 vCPUs (Intel Xeon).", "r²SCAN single point with electric field gradients on a coarser k-mesh as a check (10 atoms, 1,728 k-points): 80 s on 4 vCPUs (Intel Xeon).", "r²SCAN single point (10 atoms, 756 k-points): 16 s on 16 vCPUs (AMD EPYC).", "Together these used 18 vCPU-minutes."]}}